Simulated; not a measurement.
{"formula": "Pd6AuAl2", "space_group": "C2/m", "property": "Bader charges", "method": {"name": "r²SCAN, with Bader's analysis of the density", "program": "our DFT code", "known_error": "In our tests on over 100 crystals, our DFT code's and VASP's mean charges of an element differed by 0.01 e in the median, and by about 0.3 e at most, in perchlorates, where our DFT code's match a calculation with all the electrons."}, "notes": ["Sites are numbered by element in the order of the structure's list, and are given only where an element's atoms differ by 0.05 e or more.", "A Bader charge is not an oxidation state: in a salt it's usually smaller, and in an alloy it also counts how the atoms share the space.", "Our own script averages the atoms' charges, and gives any maximum of the density on a bond between two like atoms of a non-metal or metalloid to those atoms.", "Electrons between the atoms, as in an electride, count as an atom's unless the density has a maximum there.", "The values leave out spin–orbit coupling."], "structure": {"cell": {"a": 8.589, "b": 3.889, "c": 8.302, "beta": 104.58}, "sites": [["Pd", "4i", 0.0083, 0, 0.3298], ["Pd", "4i", 0.3285, 0, 0.1161], ["Pd", "4i", 0.3368, 0, 0.4475], ["Au", "2a", 0, 0, 0], ["Al", "4i", 0.3202, 0, 0.7635]], "relaxed_in": "r²SCAN", "starting_structure": "a calculated one from the Alexandria database"}, "values": {"mean_charges_e": {"Pd": -0.5, "Au": -0.53, "Al": 1.77}, "charges_of_unlike_sites_e": {"Pd1": -0.52, "Pd2": -0.53, "Pd3": -0.46}, "mean_basin_volumes_Å3": {"Pd": 16.8, "Au": 18.8, "Al": 7.2}}, "ground_state": {"method": "r²SCAN", "program": "our DFT code", "energy_above_hull_meV_per_atom": 59, "magnetic_order": "none"}, "run_times": {"this_property": ["Our DFT code, r²SCAN single point with Bader charges (9 atoms, 675 k-points): 12 s on 16 vCPUs (AMD EPYC)."]}}